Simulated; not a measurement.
{"formula": "Eu9MgB20O41S2", "space_group": "P6_3/m", "property": "a calculation that gave no result", "of": "relaxed structure and ground state", "method": {"name": "r²SCAN0", "program": "dft", "in_general": "The crystal is relaxed with density functional theory in a plane-wave PAW code, using r²SCAN0, a hybrid of r²SCAN with a quarter of exact exchange, with spin. DFT starts from a learned potential's guess (PET-MAD or PET-OMat) where that lies near the starting structure, and from the starting structure too where the guess goes far. A few collinear magnetic orders are tried wherever a moment survives, and the relaxation keeps the starting symmetry unless such an order lowers it. All this is at 0 K, for perfectly ordered crystals, without zero-point energy, spin–orbit coupling, a Hubbard U or long-range dispersion forces. Here r²SCAN relaxes each crystal first and searches its magnetic orders. r²SCAN0 then relaxes it again on a coarser k-mesh, and its energy is corrected to the usual mesh by the change that r²SCAN shows between the two. In HSE06, where we tested it, that leaves an error of about 2 meV per atom in an insulator, and up to 20 in a metal. Where both functionals give a crystal no moments and a gap of over 0.15 eV, and r²SCAN shows that the coarser mesh displaces its structure, that is corrected in the same way."}, "notes": ["Its times may leave out other runs that it had begun."], "structure": {"relaxed_in": null, "starting_structure": "a measured one from the Crystallography Open Database", "before_relaxation": {"space_group": "P6_3/m", "cell": {"a": 8.271, "c": 24.919}, "sites": [["Eu", "6h", 0.0898, 0.3155, 0.25], ["Eu", "12i", 0.1081, 0.7729, 0.6038], ["Mg", "2b", 0, 0, 0], ["B", "4f", "1/3", "2/3", 0.5313], ["B", "12i", 0.1357, 0.5019, 0.6999], ["B", "12i", 0.1386, 0.7328, 0.0377], ["B", "12i", 0.1447, 0.628, 0.1318], ["O", "4f", "1/3", "2/3", 0.5886], ["O", "6h", 0.4254, 0.3911, 0.25], ["O", "12i", 0.0259, 0.3968, 0.6538], ["O", "12i", 0.0858, 0.8592, 0.0527], ["O", "12i", 0.1127, 0.5926, 0.0728], ["O", "12i", 0.1796, 0.6971, 0.6939], ["O", "12i", 0.1845, 0.4806, 0.1484], ["O", "12i", 0.2042, 0.734, 0.5132], ["S", "4e", 0, 0, 0.1711]]}}, "notes_on_the_results": {"notes": ["It was stopped before it finished."]}, "run_times": {"this_calculation": ["The learned potential PET-OMat, first guess at the structure, which DFT may not use (146 atoms): 31 s on 4 vCPUs (AMD EPYC).", "r²SCAN single point, 83 runs (146 atoms, spin-polarised): from 46 s (9 k-points) to 13 min (32 k-points, light settings) on 16 vCPUs, summing to 7.5 h.", "r²SCAN relaxation, 2 runs (146 atoms, spin-polarised, 7 steps): 4.0 min (32 k-points) and 4.7 min (50 k-points) on 16 vCPUs (AMD EPYC).", "r²SCAN+U single point, 79 runs (146 atoms, spin-polarised): from 43 s (9 k-points, light settings) to 23 min (32 k-points, light settings) on 16 vCPUs, summing to 13 h.", "r²SCAN+U search for the lowest filling of the orbitals (146 atoms, 4 k-points, spin-polarised, light settings): 47 min on 32 vCPUs (AMD EPYC).", "r²SCAN+U search for the lowest filling of the orbitals (146 atoms, 4 k-points, spin-polarised, light settings): 4.2 min on 16 vCPUs (Intel Xeon).", "r²SCAN+U single point, 2 runs (146 atoms, spin-polarised, light settings): 4.4 min (9 k-points) and 5.9 min (32 k-points) on 16 vCPUs.", "r²SCAN+U single point, 2 runs (146 atoms, 72 k-points, spin-polarised): 19 to 34 min each on 32 vCPUs (AMD EPYC).", "r²SCAN+U single point, with its SCF unconverged, 3 runs (146 atoms, 72 k-points, spin-polarised): 68 min to 4.3 h each on 32 vCPUs (Intel Xeon), summing to 7.5 h.", "r²SCAN+U single point, out of memory, 3 runs (146 atoms, 72 k-points, spin-polarised): 15 to 59 s each on 32 vCPUs, summing to 90 s.", "r²SCAN0 single point, 2 runs (146 atoms, 4 k-points, spin-polarised): 4.5 to 5.2 h each on 32 vCPUs (Intel Xeon).", "PBEsol+U single point, 2 runs (146 atoms, 4 k-points, spin-polarised): 33 to 34 min each on 16 vCPUs (Intel Xeon).", "PBEsol+U search for the lowest filling of the orbitals, 2 runs (146 atoms, 4 k-points, spin-polarised, light settings): 20 to 25 min each on 32 vCPUs (AMD EPYC).", "PBEsol+U single point, 2 runs (146 atoms, 4 k-points, spin-polarised): 37 to 67 s each on 16 vCPUs.", "r²SCAN0 single point, with its SCF unconverged, 5 runs (146 atoms, 4 k-points, spin-polarised): 13 to 25 min each on 32 vCPUs, summing to 92 min.", "PBEsol+U single point, with its SCF unconverged (146 atoms, 4 k-points, spin-polarised): 4.5 min on 16 vCPUs (Intel Xeon).", "r²SCAN0 relaxation, with its SCF unconverged, 2 runs (146 atoms, 4 k-points, spin-polarised): 19 to 22 min each on 32 vCPUs (Intel Xeon).", "r²SCAN0 relaxation, unfinished, 2 runs (146 atoms, 4 k-points, spin-polarised): 10 h each on 32 vCPUs (Intel Xeon).", "Together these used 1693 vCPU-hours."]}}